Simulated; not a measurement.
{"formula": "BaSn2O3", "space_group": "Pca2_1", "property": "refractive index and optical absorption", "method": {"name": "r²SCAN+rVV10 by independent particles, moved to HSE06's gap, without excitons, local fields, phonons or spin–orbit coupling", "program": "dft", "known_error": "In our tests on 54 crystals with direct gaps over 1.2 eV, it missed the refractive index measured below the gap by 3% on average, while Abbe numbers were about a quarter too high, and absorption near the edge was often only half the measured."}, "notes": ["Local fields would lower the index and the absorption most for light polarised perpendicular to its layers. In our tests on four layered semiconductors, that index less the one within the layers was 0.2 to 0.6 too high, so a large birefringence may be half the real one, and a small one many times too small or of the wrong sign.", "The onsets share the error of HSE06's gap. In our tests on 31 oxides and halides of Zn, Cd, Ga, In, Ge, Sn or Sb, HSE06's gap was nearly always narrower than the measured one, by 0.55 eV on average.", "Coordinates of k are in the reciprocal axes of the conventional cell.", "The remaining notes are on the crystal's structure and ground state.", "The gap in r²SCAN+rVV10 is typically 20 to 30% too narrow, by our tests."], "caution": "Some of these results are doubtful; see the notes after them.", "values": {"refractive_index_at_long_wavelengths": 2.48, "electronic_permittivity": 6.13, "refractive_index_at_589_nm": 3.07, "refractive_index_at_589_nm_by_polarisation": {"along a": 3.16, "along b": 2.51, "along c": 3.49}, "birefringence_at_long_wavelengths": 0.259, "birefringence_at_589_nm": 0.986, "abbe_number": null, "onset_of_direct_absorption_at_1_per_μm_eV": 1.99, "onset_above_band_gap_eV": 0.11, "onset_of_direct_absorption_at_10_per_μm_eV": 2.44, "direct_absorption_at_589_nm_per_μm": 5.4, "efficiency_of_an_ideal_solar_cell_0.5_μm_thick_by_direct_absorption_percent": 21.9}, "structure": {"cell": {"a": 9.573, "b": 8.54, "c": 5.75}, "sites": [["Ba", "4a", 0.0877, 0.1198, 0], ["Sn", "4a", 0.1219, 0.408, 0.5227], ["Sn", "4a", 0.1912, 0.7352, 0.9356], ["O", "4a", -0.005, 0.8115, 1.0307], ["O", "4a", 0.2033, 0.8937, 0.6569], ["O", "4a", 0.2586, 0.309, 0.7599]], "relaxed_in": "r²SCAN+rVV10", "starting_structure": "a calculated one from the Open Quantum Materials Database"}, "ground_state": {"method": "r²SCAN+rVV10", "program": "dft", "energy_above_hull_meV_per_atom": 140, "magnetic_order": "none"}, "notes_on_the_results": {"notes": ["Every transition is moved up by 0.36 eV, which makes the least direct gap 1.90 eV, as in HSE06. The band gap in HSE06 is 1.88 eV, and without phonons nothing is absorbed between the two.", "The transition across r²SCAN+rVV10's least direct gap, at a point near k = (0.39, 0.5, 0), is weak: its Kane energy 2|p|²/m is 0.04 eV, as a mean over polarisations (0.00 along a, 0.13 along b and 0.00 along c). The first transition at that point whose mean Kane energy is 1 eV or more lies 1.17 eV higher.", "Some polarisation reaches 1 per μm at 1.98 eV, and at 2.38 eV all of them do, a spread of 0.40 eV. By axis, it is first reached at 1.98 eV along a, 2.38 eV along b and 2.01 eV along c.", "Up to 9 eV, the mean ε₂, smoothed by 0.1 eV, has peaks of 7.2 at 3.1 eV, 4.8 at 3.9 eV and 6.7 at 4.7 eV.", "Light of 589 nm lies above the direct gap, so the index there is the real part of a complex one, which we haven't tested and which can change fast with the wavelength. The mean index rises by 0.2256 from 656 to 486 nm, for an Abbe number of 9.2, which doesn't count, since the crystal absorbs at or near those wavelengths.", "Sunlight (AM1.5G) offers 17.5 mA/cm² above the band gap of 1.88 eV, of which a film 500 nm thick on a mirror, with no reflection at its front, absorbs 15.1. With only the radiative loss of a perfect absorber with that gap, a film's efficiency would be 21.9%.", "The remaining notes are on the crystal's structure and ground state.", "The crystal's relaxation moved far from the starting structure.", "Another structure of this formula, one from OQMD in space group C2/c, lies 28 meV per atom below the crystal."]}, "run_times": {"this_property": ["HSE06 single point with band energies (24 atoms, 24 k-points, bands at 6 k-points): 75 s on 16 vCPUs (Intel Xeon).", "r²SCAN+rVV10 single point with independent-particle optics (24 atoms, 54 k-points, 223 bands, k·p interpolation between the k-points): 94 s on 16 vCPUs (Intel Xeon).", "r²SCAN+rVV10 single point with independent-particle optics (24 atoms, 54 k-points, 1 k-point for the optics, 58 empty bands): 45 s on 16 vCPUs (Intel Xeon).", "Together these used 57 vCPU-minutes."]}}